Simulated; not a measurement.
{"series": "The ions of NiFX, in the gas", "what_changes": "the ligand X", "about": "These values are gathered from the members' own records, and the series may have further members that aren't given here. A pair of members is compared in the methods that have both. The methods disagree on it if two put it in opposite orders, each by more than any stated margin, and it's otherwise too close to tell if one is within that margin. Signs are counted likewise. A percentage is null where the mean size is within the margin. Agreement between methods doesn't show that they're right.", "quantities": [{"quantity": "the vertical ionisation energy, in eV", "methods_and_checks": ["Single points in PySCF, in a triple-zeta basis with diffuse functions (quadruple zeta for CCSD(T)), on ωB97X-D3(BJ) structures, with a shared spin–orbit shift and, unless the value is vertical, zero-point energy. A member may never have been made. The check that follows covers only the members that are marked as within it. On 24 measured vertical ionisation energies of transition metals' compounds (d⁰ and d¹⁰ halides and oxides, metallocenes and two carbonyls), ωB97M-V is off by a mean of 0.22 eV (2.3%), which passes the limit of 5% that was set beforehand, as do its trends."], "members": [{"member": "NiCpF (X = Cp)", "note": "In ωB97M-V, NiCpF⁺ at the neutral's structure is a mixture of spins (⟨S²⟩ is 1.27, against 0.75 for a pure doublet), and no energy is corrected for that.", "ωB97M-V": 9.02, "PBE0-D3(BJ)": 8.96, "r²SCAN-D4": 8.66, "B2GP-PLYP-D3(BJ)": 9.2, "CCSD(T)": 8.99}, {"member": "Ni(MeCp)F (X = MeCp, methylcyclopentadienyl)", "note": "In ωB97M-V, Ni(MeCp)F⁺ at the neutral's structure is a mixture of spins (⟨S²⟩ is 1.28, against 0.75 for a pure doublet), and no energy is corrected for that.", "ωB97M-V": 8.57, "PBE0-D3(BJ)": 8.51, "r²SCAN-D4": 8.22, "B2GP-PLYP-D3(BJ)": 8.71, "CCSD(T)": 8.57}, {"member": "Ni(EtCp)F (X = EtCp, ethylcyclopentadienyl)", "note": "In ωB97M-V, Ni(EtCp)F⁺ at the neutral's structure is a mixture of spins (⟨S²⟩ is 1.27, against 0.75 for a pure doublet), and no energy is corrected for that.", "ωB97M-V": 8.49, "PBE0-D3(BJ)": 8.42, "r²SCAN-D4": 8.13, "B2GP-PLYP-D3(BJ)": 8.64}, {"member": "NiHF (X = H)", "note": "The lowest state of NiHF⁺ at the neutral's structure differs from the neutral's by more than one electron's orbital, so a spectrum's first strong band may be another's.", "ωB97M-V": 11.67, "PBE0-D3(BJ)": 11.49, "r²SCAN-D4": 11.27, "B2GP-PLYP-D3(BJ)": 11.75, "CCSD(T)": 11.73}, {"member": "NiF2 (X = F)", "ωB97M-V": 12.5, "PBE0-D3(BJ)": 12.18, "r²SCAN-D4": 11.78, "B2GP-PLYP-D3(BJ)": 12.56, "CCSD(T)": 12.51}, {"member": "NiFCl (X = Cl)", "ωB97M-V": 11.77, "PBE0-D3(BJ)": 11.51, "r²SCAN-D4": 11.22, "B2GP-PLYP-D3(BJ)": 11.88, "CCSD(T)": 11.83}, {"member": "NiF(OH) (X = OH, hydroxo)", "note": "In B2GP-PLYP-D3(BJ), NiF(OH)⁺ at the neutral's structure slid away from the electronic state that it started in.", "ωB97M-V": 11.22, "PBE0-D3(BJ)": 10.98, "r²SCAN-D4": 10.72, "B2GP-PLYP-D3(BJ)": 11.51, "CCSD(T)": 11.38}, {"member": "NiF(acac) (X = acac, acetylacetonato)", "note": "In ωB97M-V, NiF(acac)⁺ at the neutral's structure is a mixture of spins (⟨S²⟩ is 1.74, against 0.75 for a pure doublet), and no energy is corrected for that. In r²SCAN-D4, NiF(acac)⁺ at the neutral's structure slid away from the electronic state that it started in.", "ωB97M-V": 9.23, "PBE0-D3(BJ)": 9.18, "r²SCAN-D4": 8.87, "B2GP-PLYP-D3(BJ)": 9.31}, {"member": "NiF(iPr-amd) (X = iPr-amd, N,N'-diisopropylacetamidinato)", "note": "In B2GP-PLYP-D3(BJ), NiF(iPr-amd)⁺ at the neutral's structure slid away from the electronic state that it started in.", "ωB97M-V": 7.87, "PBE0-D3(BJ)": 7.7, "r²SCAN-D4": 7.65, "B2GP-PLYP-D3(BJ)": 7.92}, {"member": "NiF(dmap) (X = dmap, 1-dimethylamino-2-propoxo)", "note": "In ωB97M-V, NiF(dmap)⁺ at the neutral's structure is a mixture of spins (⟨S²⟩ is 1.09, against 0.75 for a pure doublet), and no energy is corrected for that. In B2GP-PLYP-D3(BJ), NiF(dmap)⁺ at the neutral's structure slid away from the electronic state that it started in.", "ωB97M-V": 8.97, "PBE0-D3(BJ)": 8.67, "r²SCAN-D4": 8.09, "B2GP-PLYP-D3(BJ)": 9.37}, {"member": "NiF(dmamp) (X = dmamp, 1-dimethylamino-2-methyl-2-propoxo)", "note": "In ωB97M-V, NiF(dmamp)⁺ at the neutral's structure is a mixture of spins (⟨S²⟩ is 1.03, against 0.75 for a pure doublet), and no energy is corrected for that. In B2GP-PLYP-D3(BJ), NiF(dmamp)⁺ at the neutral's structure slid away from the electronic state that it started in.", "ωB97M-V": 8.92, "PBE0-D3(BJ)": 8.62, "r²SCAN-D4": 8.03, "B2GP-PLYP-D3(BJ)": 9.25}], "agreement": {"margin": 0.05, "all methods": {"on_each_member's_sign": {"agree": 11, "disagree": 0}, "on_each_pair's_order": {"agree": 46, "disagree": 5, "too_close_to_tell": 4}}, "PBE0-D3(BJ) against ωB97M-V": {"on_each_member's_sign": {"agree": 11, "disagree": 0}, "on_each_pair's_order": {"agree": 52, "disagree": 0, "too_close_to_tell": 3}, "mean_difference": -0.183, "mean_absolute_difference_as_percent_of_the_mean_size": 1.9, "mean_absolute_difference_in_changes_between_members_as_percent_of_their_mean_size": 6.9}, "r²SCAN-D4 against ωB97M-V": {"on_each_member's_sign": {"agree": 11, "disagree": 0}, "on_each_pair's_order": {"agree": 48, "disagree": 3, "too_close_to_tell": 4}, "mean_difference": -0.508, "mean_absolute_difference_as_percent_of_the_mean_size": 5.2, "mean_absolute_difference_in_changes_between_members_as_percent_of_their_mean_size": 14.0}, "B2GP-PLYP-D3(BJ) against ωB97M-V": {"on_each_member's_sign": {"agree": 11, "disagree": 0}, "on_each_pair's_order": {"agree": 51, "disagree": 1, "too_close_to_tell": 3}, "mean_difference": 0.17, "mean_absolute_difference_as_percent_of_the_mean_size": 1.7, "mean_absolute_difference_in_changes_between_members_as_percent_of_their_mean_size": 7.3}, "CCSD(T) against ωB97M-V": {"on_each_member's_sign": {"agree": 6, "disagree": 0}, "on_each_pair's_order": {"agree": 15, "disagree": 0}, "mean_difference": 0.0433, "mean_absolute_difference_as_percent_of_the_mean_size": 0.5, "mean_absolute_difference_in_changes_between_members_as_percent_of_their_mean_size": 4.2}}}, {"quantity": "the adiabatic ionisation energy, in eV", "methods_and_checks": ["Single points in PySCF, in a triple-zeta basis with diffuse functions (quadruple zeta for CCSD(T)), on ωB97X-D3(BJ) structures, with a shared spin–orbit shift and, unless the value is vertical, zero-point energy. A member may never have been made. Each ion has the lowest form that any start reached. Other isomers weren't searched for, and may lie lower. The check that follows covers only the members that are marked as within it. On 23 measured adiabatic ionisation energies of transition metals' compounds (small oxides, carbonyls, Cp compounds and three monofluorides), ωB97M-V is off by a mean of 0.22 eV (2.9%), which passes the limit of 5% that was set beforehand, as do its trends."], "members": [{"member": "NiCpF (X = Cp)", "note": "In ωB97M-V, NiCpF⁺ is a mixture of spins (⟨S²⟩ is 1.14, against 0.75 for a pure doublet), and no energy is corrected for that.", "ωB97M-V": 8.74, "PBE0-D3(BJ)": 8.68, "r²SCAN-D4": 8.36, "B2GP-PLYP-D3(BJ)": 8.96, "CCSD(T)": 8.71}, {"member": "Ni(MeCp)F (X = MeCp, methylcyclopentadienyl)", "note": "In ωB97M-V, Ni(MeCp)F⁺ is a mixture of spins (⟨S²⟩ is 1.17, against 0.75 for a pure doublet), and no energy is corrected for that.", "ωB97M-V": 8.31, "PBE0-D3(BJ)": 8.24, "r²SCAN-D4": 7.94, "B2GP-PLYP-D3(BJ)": 8.45, "CCSD(T)": 8.3}, {"member": "Ni(EtCp)F (X = EtCp, ethylcyclopentadienyl)", "note": "In ωB97M-V, Ni(EtCp)F⁺ is a mixture of spins (⟨S²⟩ is 1.16, against 0.75 for a pure doublet), and no energy is corrected for that.", "ωB97M-V": 8.22, "PBE0-D3(BJ)": 8.14, "r²SCAN-D4": 7.84, "B2GP-PLYP-D3(BJ)": 8.36}, {"member": "NiHF (X = H)", "note": "NiHF⁺ has 1 stretched or broken Ni–H bond (2.78 Å) and 1 new F–H contact at a bonding distance (0.93 Å). So this value isn't comparable with an intact ion's.", "ωB97M-V": 7.93, "PBE0-D3(BJ)": 8.08, "r²SCAN-D4": 8.73, "B2GP-PLYP-D3(BJ)": 7.58, "CCSD(T)": 7.96}, {"member": "NiF2 (X = F)", "ωB97M-V": 12.28, "PBE0-D3(BJ)": 11.97, "r²SCAN-D4": 11.67, "B2GP-PLYP-D3(BJ)": 12.34, "CCSD(T)": 12.28}, {"member": "NiFCl (X = Cl)", "note": "The doublet of NiFCl⁺ lies too close to its quartet to be sure of its spin.", "ωB97M-V": 11.69, "PBE0-D3(BJ)": 11.47, "r²SCAN-D4": 11.24, "B2GP-PLYP-D3(BJ)": 11.75, "CCSD(T)": 11.74}, {"member": "NiF(OH) (X = OH, hydroxo)", "ωB97M-V": 11.07, "PBE0-D3(BJ)": 10.81, "r²SCAN-D4": 10.56, "B2GP-PLYP-D3(BJ)": 11.33, "CCSD(T)": 11.19}, {"member": "NiF(acac) (X = acac, acetylacetonato)", "note": "The quartet of NiF(acac)⁺ lies too close to its doublet to be sure of its spin. In ωB97M-V, NiF(acac)⁺ is a mixture of spins (⟨S²⟩ is 1.75, against 0.75 for a pure doublet), and no energy is corrected for that.", "ωB97M-V": 8.79, "PBE0-D3(BJ)": 8.78, "r²SCAN-D4": 8.73, "B2GP-PLYP-D3(BJ)": 8.87}, {"member": "NiF(iPr-amd) (X = iPr-amd, N,N'-diisopropylacetamidinato)", "note": "The doublet of NiF(iPr-amd)⁺ lies too close to its quartet to be sure of its spin.", "ωB97M-V": 7.6, "PBE0-D3(BJ)": 7.43, "r²SCAN-D4": 7.36, "B2GP-PLYP-D3(BJ)": 7.65}, {"member": "NiF(dmap) (X = dmap, 1-dimethylamino-2-propoxo)", "note": "In the reference determinant of B2GP-PLYP-D3(BJ), NiF(dmap)⁺ is a mixture of spins (⟨S²⟩ is 1.41, against 0.75 for a pure doublet), which makes B2GP-PLYP-D3(BJ) less sure.", "ωB97M-V": 8.46, "PBE0-D3(BJ)": 8.25, "r²SCAN-D4": 7.7, "B2GP-PLYP-D3(BJ)": 8.91}, {"member": "NiF(dmamp) (X = dmamp, 1-dimethylamino-2-methyl-2-propoxo)", "note": "In the reference determinant of B2GP-PLYP-D3(BJ), NiF(dmamp)⁺ is a mixture of spins (⟨S²⟩ is 1.44, against 0.75 for a pure doublet), which makes B2GP-PLYP-D3(BJ) less sure.", "ωB97M-V": 8.38, "PBE0-D3(BJ)": 8.16, "r²SCAN-D4": 7.62, "B2GP-PLYP-D3(BJ)": 8.9}], "agreement": {"margin": 0.05, "all methods": {"on_each_member's_sign": {"agree": 11, "disagree": 0}, "on_each_pair's_order": {"agree": 39, "disagree": 11, "too_close_to_tell": 5}}, "PBE0-D3(BJ) against ωB97M-V": {"on_each_member's_sign": {"agree": 11, "disagree": 0}, "on_each_pair's_order": {"agree": 51, "disagree": 1, "too_close_to_tell": 3}, "mean_difference": -0.133, "mean_absolute_difference_as_percent_of_the_mean_size": 1.7, "mean_absolute_difference_in_changes_between_members_as_percent_of_their_mean_size": 8.7}, "r²SCAN-D4 against ωB97M-V": {"on_each_member's_sign": {"agree": 11, "disagree": 0}, "on_each_pair's_order": {"agree": 44, "disagree": 9, "too_close_to_tell": 2}, "mean_difference": -0.338, "mean_absolute_difference_as_percent_of_the_mean_size": 5.2, "mean_absolute_difference_in_changes_between_members_as_percent_of_their_mean_size": 25.0}, "B2GP-PLYP-D3(BJ) against ωB97M-V": {"on_each_member's_sign": {"agree": 11, "disagree": 0}, "on_each_pair's_order": {"agree": 49, "disagree": 1, "too_close_to_tell": 5}, "mean_difference": 0.148, "mean_absolute_difference_as_percent_of_the_mean_size": 2.3, "mean_absolute_difference_in_changes_between_members_as_percent_of_their_mean_size": 14.3}, "CCSD(T) against ωB97M-V": {"on_each_member's_sign": {"agree": 6, "disagree": 0}, "on_each_pair's_order": {"agree": 15, "disagree": 0}, "mean_difference": 0.0267, "mean_absolute_difference_as_percent_of_the_mean_size": 0.4, "mean_absolute_difference_in_changes_between_members_as_percent_of_their_mean_size": 2.8}}}, {"quantity": "the adiabatic electron affinity, in eV", "methods_and_checks": ["Single points in PySCF, in a triple-zeta basis with diffuse functions (quadruple zeta for CCSD(T)), on ωB97X-D3(BJ) structures, with a shared spin–orbit shift and, unless the value is vertical, zero-point energy. A member may never have been made. Each ion has the lowest form that any start reached. Other isomers weren't searched for, and may lie lower. The check that follows covers only the members that are marked as within it. On 36 measured adiabatic electron affinities of transition metals' compounds (mostly oxides and carbonyls, with only two halides), ωB97M-V is off by a mean of 0.20 eV (9.8%), which passes the limit of 12% that was set beforehand, as do its trends."], "members": [{"member": "NiCpF (X = Cp)", "note": "The double hybrid lies 0.61 eV outside the other functionals' range for this value. Either side may be wrong, as where one determinant describes a species badly.", "ωB97M-V": 1.23, "PBE0-D3(BJ)": 1.14, "r²SCAN-D4": 1.08, "B2GP-PLYP-D3(BJ)": 1.83, "CCSD(T)": 1.22}, {"member": "Ni(MeCp)F (X = MeCp, methylcyclopentadienyl)", "note": "The double hybrid lies 0.65 eV outside the other functionals' range for this value. Either side may be wrong, as where one determinant describes a species badly.", "ωB97M-V": 1.16, "PBE0-D3(BJ)": 1.07, "r²SCAN-D4": 1.02, "B2GP-PLYP-D3(BJ)": 1.81, "CCSD(T)": 1.18}, {"member": "Ni(EtCp)F (X = EtCp, ethylcyclopentadienyl)", "note": "The double hybrid lies 0.63 eV outside the other functionals' range for this value. Either side may be wrong, as where one determinant describes a species badly.", "ωB97M-V": 1.2, "PBE0-D3(BJ)": 1.11, "r²SCAN-D4": 1.06, "B2GP-PLYP-D3(BJ)": 1.84}, {"member": "NiHF (X = H)", "note": "In the reference determinant of B2GP-PLYP-D3(BJ), NiHF⁻ is a mixture of spins (⟨S²⟩ is 0.98, against 0.75 for a pure doublet), which makes B2GP-PLYP-D3(BJ) less sure.", "ωB97M-V": 2.04, "PBE0-D3(BJ)": 1.94, "r²SCAN-D4": 1.94, "B2GP-PLYP-D3(BJ)": 2.17, "CCSD(T)": 2.05}, {"member": "NiF2 (X = F)", "note": "In the reference determinant of B2GP-PLYP-D3(BJ), NiF2⁻ is a mixture of spins (⟨S²⟩ is 1.19, against 0.75 for a pure doublet), which makes B2GP-PLYP-D3(BJ) less sure.", "ωB97M-V": 2.22, "PBE0-D3(BJ)": 2.14, "r²SCAN-D4": 2.08, "B2GP-PLYP-D3(BJ)": 2.16, "CCSD(T)": 2.22}, {"member": "NiFCl (X = Cl)", "ωB97M-V": 2.59, "PBE0-D3(BJ)": 2.49, "r²SCAN-D4": 2.36, "B2GP-PLYP-D3(BJ)": 3.05, "CCSD(T)": 2.68}, {"member": "NiF(OH) (X = OH, hydroxo)", "note": "In the reference determinant of B2GP-PLYP-D3(BJ), NiF(OH)⁻ is a mixture of spins (⟨S²⟩ is 1.20, against 0.75 for a pure doublet), which makes B2GP-PLYP-D3(BJ) less sure.", "ωB97M-V": 1.88, "PBE0-D3(BJ)": 1.8, "r²SCAN-D4": 1.77, "B2GP-PLYP-D3(BJ)": 1.86, "CCSD(T)": 1.98}, {"member": "NiF(acac) (X = acac, acetylacetonato)", "ωB97M-V": 1.39, "PBE0-D3(BJ)": 1.3, "r²SCAN-D4": 1.37, "B2GP-PLYP-D3(BJ)": 1.79}, {"member": "NiF(iPr-amd) (X = iPr-amd, N,N'-diisopropylacetamidinato)", "ωB97M-V": 1.14, "PBE0-D3(BJ)": 1.04, "r²SCAN-D4": 1.02, "B2GP-PLYP-D3(BJ)": 1.58}, {"member": "NiF(dmap) (X = dmap, 1-dimethylamino-2-propoxo)", "note": "In the reference determinant of B2GP-PLYP-D3(BJ), NiF(dmap)⁻ is a mixture of spins (⟨S²⟩ is 1.42, against 0.75 for a pure doublet), which makes B2GP-PLYP-D3(BJ) less sure. In B2GP-PLYP-D3(BJ), NiF(dmap)⁻ slid away from the electronic state that it started in.", "ωB97M-V": 0.81, "PBE0-D3(BJ)": 0.68, "r²SCAN-D4": 0.67, "B2GP-PLYP-D3(BJ)": 0.28}, {"member": "NiF(dmamp) (X = dmamp, 1-dimethylamino-2-methyl-2-propoxo)", "note": "In the reference determinant of B2GP-PLYP-D3(BJ), NiF(dmamp)⁻ is a mixture of spins (⟨S²⟩ is 1.40, against 0.75 for a pure doublet), which makes B2GP-PLYP-D3(BJ) less sure. In B2GP-PLYP-D3(BJ), NiF(dmamp)⁻ slid away from the electronic state that it started in.", "ωB97M-V": 0.83, "PBE0-D3(BJ)": 0.69, "r²SCAN-D4": 0.68, "B2GP-PLYP-D3(BJ)": 0.3}], "agreement": {"margin": 0.05, "all methods": {"on_each_member's_sign": {"agree": 11, "disagree": 0}, "on_each_pair's_order": {"agree": 42, "disagree": 0, "too_close_to_tell": 13}}, "PBE0-D3(BJ) against ωB97M-V": {"on_each_member's_sign": {"agree": 11, "disagree": 0}, "on_each_pair's_order": {"agree": 51, "disagree": 0, "too_close_to_tell": 4}, "mean_difference": -0.0991, "mean_absolute_difference_as_percent_of_the_mean_size": 6.6, "mean_absolute_difference_in_changes_between_members_as_percent_of_their_mean_size": 3.0}, "r²SCAN-D4 against ωB97M-V": {"on_each_member's_sign": {"agree": 11, "disagree": 0}, "on_each_pair's_order": {"agree": 50, "disagree": 0, "too_close_to_tell": 5}, "mean_difference": -0.131, "mean_absolute_difference_as_percent_of_the_mean_size": 8.7, "mean_absolute_difference_in_changes_between_members_as_percent_of_their_mean_size": 7.5}, "B2GP-PLYP-D3(BJ) against ωB97M-V": {"on_each_member's_sign": {"agree": 11, "disagree": 0}, "on_each_pair's_order": {"agree": 43, "disagree": 0, "too_close_to_tell": 12}, "mean_difference": 0.198, "mean_absolute_difference_as_percent_of_the_mean_size": 27.0, "mean_absolute_difference_in_changes_between_members_as_percent_of_their_mean_size": 73.6}, "CCSD(T) against ωB97M-V": {"on_each_member's_sign": {"agree": 6, "disagree": 0}, "on_each_pair's_order": {"agree": 14, "disagree": 0, "too_close_to_tell": 1}, "mean_difference": 0.035, "mean_absolute_difference_as_percent_of_the_mean_size": 2.1, "mean_absolute_difference_in_changes_between_members_as_percent_of_their_mean_size": 8.1}}}, {"quantity": "the peak of the total cross section for ionisation by electrons, in Å²", "methods_and_checks": ["The binary-encounter-Bethe (BEB) model, on PySCF's Hartree–Fock orbitals with its threshold moved to DFT's ionisation energy, or on G₀W₀'s levels from ωB97X-D3(BJ). Both have core potentials beyond Ne. On 1 measured peak cross section of a transition metal's compound, BEB on Hartree–Fock's levels is off by 0.30 Å² (2.0%), but that is too few to judge."], "members": [{"member": "NiCpF (X = Cp)", "BEB on Hartree–Fock's levels": 13.1, "BEB on G₀W₀'s levels": 15.4}, {"member": "Ni(MeCp)F (X = MeCp, methylcyclopentadienyl)", "BEB on Hartree–Fock's levels": 15.5, "BEB on G₀W₀'s levels": 18.2}, {"member": "Ni(EtCp)F (X = EtCp, ethylcyclopentadienyl)", "BEB on Hartree–Fock's levels": 17.9, "BEB on G₀W₀'s levels": 20.7}, {"member": "NiHF (X = H)", "BEB on Hartree–Fock's levels": 4.39, "BEB on G₀W₀'s levels": 5.06}, {"member": "NiF2 (X = F)", "BEB on Hartree–Fock's levels": 4.67, "BEB on G₀W₀'s levels": 5.67}, {"member": "NiFCl (X = Cl)", "BEB on Hartree–Fock's levels": 6.56, "BEB on G₀W₀'s levels": 7.26}, {"member": "NiF(OH) (X = OH, hydroxo)", "note": "Hartree–Fock's electronic state is only partly like DFT's, so the sum on its levels is rougher than usual.", "BEB on Hartree–Fock's levels": 5.54, "BEB on G₀W₀'s levels": 6.6}, {"member": "NiF(acac) (X = acac, acetylacetonato)", "BEB on Hartree–Fock's levels": 16.0, "BEB on G₀W₀'s levels": 19.0}, {"member": "NiF(iPr-amd) (X = iPr-amd, N,N'-diisopropylacetamidinato)", "BEB on Hartree–Fock's levels": 26.2, "BEB on G₀W₀'s levels": 29.9}, {"member": "NiF(dmap) (X = dmap, 1-dimethylamino-2-propoxo)", "BEB on Hartree–Fock's levels": 18.4, "BEB on G₀W₀'s levels": 21.7}, {"member": "NiF(dmamp) (X = dmamp, 1-dimethylamino-2-methyl-2-propoxo)", "BEB on Hartree–Fock's levels": 20.9, "BEB on G₀W₀'s levels": 24.6}], "agreement": {"BEB on G₀W₀'s levels against BEB on Hartree–Fock's levels": {"on_each_member's_sign": {"agree": 11, "disagree": 0}, "on_each_pair's_order": {"agree": 55, "disagree": 0}, "mean_difference": 2.27, "mean_absolute_difference_as_percent_of_the_mean_size": 16.7, "mean_absolute_difference_in_changes_between_members_as_percent_of_their_mean_size": 16.1}}}, {"quantity": "the mean static electronic polarisability, in Å³", "methods_and_checks": ["ωB97M-V without its VV10 term, in PySCF, with all electrons in x2c-TZVPPall and diffuse functions. The polarisability is the electronic part alone, from the dipole in small static fields. The check that follows covers only the members that are marked as within it. On 16 measured polarisabilities (of hydrides, halides, three metallocenes and OsO4), ωB97M-V is off by a mean of 0.31 Å³ (3.6%), which passes the limit of 6% that was set beforehand, as do its trends."], "members": [{"member": "NiCpF (X = Cp)", "ωB97M-V": 10.9}, {"member": "Ni(MeCp)F (X = MeCp, methylcyclopentadienyl)", "ωB97M-V": 12.9}, {"member": "Ni(EtCp)F (X = EtCp, ethylcyclopentadienyl)", "ωB97M-V": 14.6}, {"member": "NiHF (X = H)", "ωB97M-V": 4.09}, {"member": "NiF2 (X = F)", "ωB97M-V": 3.47}, {"member": "NiFCl (X = Cl)", "ωB97M-V": 5.74}, {"member": "NiF(OH) (X = OH, hydroxo)", "ωB97M-V": 4.35}, {"member": "NiF(acac) (X = acac, acetylacetonato)", "ωB97M-V": 14.0}, {"member": "NiF(iPr-amd) (X = iPr-amd, N,N'-diisopropylacetamidinato)", "ωB97M-V": 20.9}, {"member": "NiF(dmap) (X = dmap, 1-dimethylamino-2-propoxo)", "ωB97M-V": 14.5}, {"member": "NiF(dmamp) (X = dmamp, 1-dimethylamino-2-methyl-2-propoxo)", "ωB97M-V": 16.2}]}]}